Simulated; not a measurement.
{"formula": "Cu2CdGeS4", "space_group": "Pmn2_1", "property": "core-level shift in X-ray photoemission", "of": {"line": "Cu 2p", "reference": "copper, in space group 225"}, "method": {"name": "r²SCAN without spin–orbit coupling, with a core electron taken out of one atom in a supercell of 32 atoms, and the valence electrons relaxed (ΔSCF). Our own script subtracts the reference crystal's result", "program": "VASP 6.6.1, with our DFT code and pydefect 0.10.1 for a charged supercell's images", "known_error": "In our tests on 31 lines of mostly covalent crystals with a gap and no oxygen or halogen, it missed the measured shifts by 0.3 eV on average, usually too high, and by about 0.9 in diamond, AlN and ZnS, while in ionic oxides most shifts were about 1 eV too high."}, "notes": ["The hole leaves the supercell charged. The screening part includes a correction of +0.31 eV for its periodic images, with the electrons' permittivity of 7.4 to 8.1 that our DFT code gives in r²SCAN.", "Counted from the valence band's top, as the known error's measurements of such crystals are too, a shift tells as much of that top as of the atom's charge. Counted from the Fermi level, as most spectra are, the line would lie higher by up to that top's real distance from the conduction band. The top is r²SCAN's, whose error differs between kinds of state, so a small shift between two crystals with unlike tops may be the functional's.", "A positive shift is a higher binding energy than the reference's. The initial-state part is from the level's depth in the ground state, and the screening part is positive where the hole is screened less well than in the reference. Satellites, vibrations and surfaces are left out.", "The level's depth is from the crystal's own cell, and the screening part from two runs of the supercell with the same settings, with the hole and without. There the hole's atom is a species of its own, and the others may have softer PAW files.", "The reference was calculated at its measured structure.", "The remaining notes are on the crystal's structure and ground state.", "r²SCAN puts Cu's and Ag's filled d levels too high, so such a compound's gap is typically 0.6 to 1.1 eV too narrow, and can close."], "structure": {"cell": {"a": 7.698, "b": 6.536, "c": 6.293}, "sites": [["Cu", "4b", 0.2494, 0.172, 0], ["Cd", "2a", 0, 0.3423, 0.498], ["Ge", "2a", 0, 0.6776, 0.9958], ["S", "2a", 0, 0.3451, 0.9027], ["S", "2a", 0, 0.7047, 0.3523], ["S", "4b", 0.2304, 0.8449, 0.863]], "relaxed_in": "r²SCAN", "starting_structure": "a measured one from the Crystallography Open Database"}, "values": {"binding_energy_from_the_valence_band_top_eV": 932.31, "binding_energy_shift_eV": -0.39, "initial_state_part_eV": -1.37, "screening_part_eV": 0.98, "counted_from": "the valence band's top", "reference_counted_from": "the Fermi level"}, "ground_state": {"method": "r²SCAN", "program": "our DFT code", "energy_above_hull_meV_per_atom": 0, "magnetic_order": "none"}, "run_times": {"this_property": ["Our DFT code, r²SCAN DFPT permittivity and Born charges with their ground state (16 atoms, 96 k-points, 504-point k-mesh for the density and further k-points of its own for the field's response): 11 min on 16 vCPUs (Intel Xeon).", "pydefect, image-charge correction: 2 s on 4 vCPUs (AMD EPYC).", "Its runs, timed or not, include those on its reference."]}}